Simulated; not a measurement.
{"material": "amorphous Hf₅₉Ta₄₁ oxide", "nominal_atomic_percent": {"Hf": 18.41, "O": 68.8, "Ta": 12.79}, "how_its_cells_were_made": "The learned potential PET-MAD-S 1.6 cooled 6 melts of about 97 atoms (starting temperature 4300 to 4500 K) at 94 to 99 K/ps, with its pressure corrected to DFT's, to 45% of their starting temperature, and then to 300 K in a few ps. VASP, in r²SCAN+rVV10 without spin, then relaxed each glass's atoms and volume at 0 K. Springs kept the hot anions from pairing. So fast a quench leaves more disorder than a real glass has, and the composition may really crystallise or unmix.", "cells": 6, "density": {"method": "The volume that VASP's r²SCAN+rVV10 gave after the learned potential's quench.", "known_error": "It was 4% from the measured density (root mean square) in 45 oxide glasses and dense films.", "g_per_cm3": 8.66}, "thermal_conductivity": {"method": "Calculated by the harmonic theory of Allen and Feldman, in r²SCAN+rVV10 without spin, by our plane-wave PAW DFT code. That relaxed each cell's atoms again at its volume, to 0.003 eV/Å, and found its force constants by perturbation theory, at 500 eV and Γ. They were interpolated to 4×4×4 wavevectors, with the long-ranged forces of the Born charges. A mode's diffusivity sums its couplings to the others by the heat flux, and we gave that sum's delta function a Gaussian's standard deviation of 1.1 to 1.2 meV, which is four spacings of the lower half of the modes. The modes have Bose–Einstein statistics, and the structure is frozen at every temperature. Anharmonicity, the long free paths of sound waves, any electrons' heat and a film's interfaces are left out.", "known_error": "It usually reads low, and it failed its check on films. For about 55 bulk oxide glasses at room temperature, it gave a median 0.8 of the measured value, and 0.65 to 1.1 for eight in ten. About a quarter of those were measured as diffusivities, which we multiplied by our own heat capacities. For 19 oxide and nitride films the median was 0.8 too, but that range was 0.5 to 1.6, and it predicted the changes between one laboratory's films no better than assuming none. In–Zn and In–Ga–Zn oxides read 0.45 to 0.75, and no oxide of Hf or Zr could be checked. Other temperatures are nearly unchecked, and the cold values can be much lower still, as Si₃N₄'s was at 100 K.", "numerical_tests": "In tests on three to fourteen oxide cells each, other k-points, a higher cutoff or HSE06 moved the value at 300 K by under 2%. Twice the atoms moved Al₂O₃'s by 2%, and SiO₂'s by −1 ± 8%. VASP's force constants, with our own sum, agreed within 3% in two cells.", "cautions": ["Some of these results are doubtful; see the notes after them."], "at_300_k_w_per_m_k": 0.761, "its_standard_error_over_the_cells": 0.02, "by_cell_at_300_k_w_per_m_k": {"1": 0.799, "2": 0.788, "3": 0.73, "4": 0.764, "5": 0.804, "6": 0.684}, "thermal_diffusivity_at_300_k_mm2_per_s": 0.316, "by_temperature_w_per_m_k": {"100 K": 0.376, "150 K": 0.514, "200 K": 0.621, "250 K": 0.702, "300 K": 0.761, "400 K": 0.839, "500 K": 0.883, "600 K": 0.91}, "notes_on_the_results": {"cautions": ["In cell 4, the Bragg reflections are near or over our limit for a glass, so there may be some crystalline order.", "In cells 2 and 5, some interpolated modes away from Γ are imaginary, and are left out."]}}, "minimum_thermal_conductivity": {"method": "Cahill and Pohl's formula, for comparison, with the speeds of sound from Voigt's averages of VASP's r²SCAN+rVV10 elastic constants. For those a learned potential proposed how the ions follow a strain.", "known_error": "For about 75 oxides and nitrides, the value at 300 K was a median 1.0 times the measured one, and 0.7 to 1.6 for eight in ten. Such cells' Young's moduli average about a fifth under the measured ones, so the speeds are probably a tenth low.", "longitudinal_and_transverse_speeds_km_per_s": [4.44, 2.38], "at_300_k_w_per_m_k": 0.85, "at_high_temperature_w_per_m_k": 0.93}, "thermodynamics": {"method": "Our harmonic sums over the same r²SCAN+rVV10 modes of our DFT code, at constant volume.", "known_error": "They weren't checked against measurements. They leave out anharmonicity, expansion, the glass transition and the configurational entropy.", "heat_capacity_j_per_g_k": {"100 K": 0.12, "150 K": 0.176, "200 K": 0.22, "250 K": 0.253, "300 K": 0.278, "400 K": 0.311, "500 K": 0.33, "600 K": 0.341}, "vibrational_entropy_at_300_k_j_per_k_and_mole_of_atoms": 20.3, "zero_point_energy_mev_per_atom": 69.6}, "vibrations": {"method": "Our sums over the same harmonic r²SCAN+rVV10 modes and Allen–Feldman diffusivities of our DFT code, with the cells pooled. A participation ratio is 1 where all atoms share a mode's energy equally.", "known_error": "They weren't checked against measurements. In four cells of various glasses, VASP's wavenumbers agreed within about 5 cm⁻¹ (root mean square). So small a cell describes the lowest band poorly, and overstates a localised mode's participation ratio.", "columns": ["per cent of the modes", "their mean diffusivity in mm²/s", "per cent of the conductivity at 300 K", "their mean participation ratio at Γ", "per cent of the infrared intensity at Γ, by the Born charges of every cell"], "by_wavenumber_per_cm": {"0 to 50": [2.1, 0.726, 6.5, 0.19, 0.2], "50 to 100": [8.6, 0.434, 15.6, 0.24, 0.8], "100 to 150": [9.7, 0.358, 14.2, 0.27, 1.5], "150 to 200": [9.2, 0.301, 11.1, 0.33, 2.7], "200 to 250": [8.0, 0.235, 7.3, 0.35, 4.9], "250 to 300": [7.0, 0.263, 6.8, 0.36, 10.2], "300 to 350": [6.5, 0.29, 6.5, 0.34, 12.2], "350 to 400": [6.7, 0.273, 6.0, 0.31, 9.9], "400 to 450": [6.7, 0.28, 5.7, 0.31, 9.7], "450 to 500": [6.3, 0.266, 4.7, 0.29, 8.0], "500 to 550": [5.5, 0.257, 3.6, 0.25, 8.4], "550 to 600": [4.7, 0.274, 3.0, 0.24, 8.9], "600 to 650": [4.3, 0.301, 2.7, 0.24, 6.3], "650 to 700": [3.6, 0.328, 2.2, 0.24, 5.0], "700 to 750": [2.7, 0.344, 1.6, 0.23, 3.3], "750 to 800": [2.4, 0.335, 1.2, 0.23, 3.0], "800 to 850": [2.3, 0.241, 0.7, 0.17, 1.8], "850 to 900": [2.0, 0.149, 0.3, 0.12, 1.7], "900 to 950": [1.2, 0.122, 0.1, 0.06, 1.3], "950 to 1000": [0.3, 0.049, 0.0, 0.03, 0.3], "1000 to 1050": [0.1, 0.011, 0.0, null, 0.0]}}, "dielectric_response": {"method": "Perturbation theory in r²SCAN+rVV10 by our DFT code, on a shifted 2×2×2 mesh, with the ions' part from the harmonic modes at Γ. One soft mode can dominate that part in a cell, so these are medians over every cell.", "known_error": "These weren't themselves checked against measurements. In 356 oxide cells both constants were a median 2% above those of a method in VASP, whose static constant erred by about 25% against measured oxides. That one was 1.6 to 1.8 times too high for five of nine films with much La or Zr, and only 0.4 to 0.6 of the four highest measured constants, those of Nb₂O₅, SrTa₂O₆, LaLuO₃ and a bismuth borate.", "electronic_dielectric_constant": 4.38, "static_dielectric_constant": 19.6, "mean_born_charges_e": {"Hf": 5.15, "O": -2.47, "Ta": 5.92}}, "run_times": ["r²SCAN+rVV10 relaxation, perturbation theory with a field and Allen–Feldman sums in our DFT code, 6 runs (96 to 103 atoms): 664 to 844 s each on 16 vCPUs (AMD EPYC)."]}